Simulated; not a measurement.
{"property": "adsorption energy", "adsorbate": "HfCl4", "adsorbate_name": "hafnium tetrachloride", "adsorbate_formula": "Cl4Hf", "surface": "bare IrO₂(110)", "series": ["Adsorption of the compounds MCl4 on bare IrO₂(110), changing the central atom M", "Adsorption of HfCl4 on the bare (110) faces of rutile oxides, changing the metal"], "definition": "The energy of the slab with one adsorbate, less those of the relaxed clean slab and the free adsorbate, so that a negative one means binding. It has no zero-point, thermal or spin–orbit term.", "method": "Plane-wave PAW DFT, with a dipole correction and Gaussian smearing of 0.2 eV, extrapolated to none. r²SCAN+rVV10 relaxed the slabs at a cutoff of 570 eV with a shifted 2×2 mesh, and their energies are single points with a Γ-centred 3×3 mesh. rev-vdW-DF2 and vdW-DF2 each relaxed the lowest structure and its references again, with no search of its own (so a looser form may be lower in it) and with the slab scaled to its own lattice, at 510 eV (570 for vdW-DF2). The free adsorbate is in a box, at Γ with 0.01 eV of smearing. The DFT code's cutoffs are the middle of a smooth edge, and its single points have its search for lower electronic states. The slab's runs have no spin.", "slab": "The slab was cut from the bulk crystal, with 3 trilayers. The lowest is held at the bulk's places. Its cell has 72 O and 36 Ir, and one adsorbate on one side, which is 0.83 per nm².", "search": "The learned potential PET-MAD with D3 and another learned potential proposed poses from 208 starts and 48 further moves. DFT took a few steps in 9 trials, and went on to relax 3. The search was for the whole molecule, and didn't look for its reactions, whose products may lie much lower. Starts were put in contact, so a barrier may lie between the gas and a structure here.", "known_errors": "Against 5 measured energies of small molecules on RuO₂, IrO₂ and TiN, r²SCAN+rVV10 failed our check. It missed them by 0.47 eV on average (41% of their mean), mostly binding too strongly. The other methods' errors in the energies were 31% in rev-vdW-DF2, 17% in vdW-DF2 and 36% in RPBE. None of those adsorbates had Cl or Hf. Against the RPA on its own structures, on Cu, Ru, Mo and TiN, r²SCAN+rVV10 bound molecules more strongly by 0.42 eV on average (44%, in 38 cases), and atoms and radicals by 0.45 eV (12%, in 17). rev-vdW-DF2 did so by 21% and 13%. In 70 random cases, two searches that were at least as thorough as this one differed by over 0.05 eV in five (by up to 1.2 eV, or about 50%), and in a sixth only one of them found a minimum with the molecule whole. So a lower structure is missed in a few per cent or more. In 25 cases, 1.3 to 2 times the area moved the energy by 0.02 eV on average (1%), and 0.19 at most. On ten metallic faces two more held layers moved CO's and O's energies by 0.06 eV on average (2%), and by 0.13 at most.", "notes": ["This thin slab shears by about 0.2 Å across its rows, which a thick one may not."], "doubts": ["Some of these results are doubtful; see the notes after them."], "adsorption_energy_eV": {"r²SCAN+rVV10": -4.52, "rev-vdW-DF2": -3.87, "vdW-DF2": null}, "why_null": {"vdW-DF2": "It didn't keep this form in that functional. It is split into Cl2Hf (bonded to the surface's O) and 2 × Cl (bonded to the surface's Ir). Within the adsorbate 2 Hf–Cl bonds opened."}, "agreement": "The 2 functionals agree on the sign. They span 0.65 eV, or 14% of r²SCAN+rVV10's value.", "lower_product_from_another_start": {"about": "So in r²SCAN+rVV10 the whole adsorbate is at best metastable. The barrier to this wasn't calculated and may be high, and other products may lie lower.", "binding": "It is split into Cl3Hf (bonded to the surface's Ir and O) and Cl (bonded to the surface's Ir). Within the adsorbate 1 Hf–Cl bond opened.", "energy_from_the_same_zero_eV": {"r²SCAN+rVV10": -5.91, "rev-vdW-DF2": -5.15, "vdW-DF2": -4.16}}, "in_r²SCAN+rVV10": {"geometry": {"about": "A bond here is a distance within 0.4 Å of the sum of two covalent radii, or 0.3 Å with H.", "binding": "Its Hf is bonded to 2 O of the surface; 2 of its Cl are each bonded to 1 Ir of the surface.", "bonds_to_the_surface": {"adsorbate Hf (which had bonds to 4 Cl) to surface O (which had bonds to 2 Ir)": {"ang": [2.08, 2.08], "bond_index_ICOBI": [0.68, 0.67]}, "adsorbate Cl (which had bonds to 1 Hf) to surface Ir (which had 5 O among its neighbours)": {"ang": [2.33, 2.33], "bond_index_ICOBI": [0.52, 0.52]}}, "height_of_its_lowest_Cl_over_the_outermost_O_ang": 1.12, "its_most_changed_bonds_free_and_adsorbed_ang": {"Hf–Cl": [[2.3, 2.785], [2.3, 2.784], [2.3, 2.401], [2.3, 2.341]]}, "largest_move_in_the_slab_but_for_H_ang": {"O": 0.15}, "shortest_distance_to_its_periodic_images_ang": 8.1}, "parts_of_the_energy_eV": {"straining_the_slab": 0.74, "straining_the_adsorbate": 4.33, "joining_the_two_in_those_shapes": -9.59}, "rVV10's_term_within_the_whole_eV": -0.73, "bader_charges_e": {"net_on_the_adsorbate's_atoms": 0.32, "at_its_closest_bonds_before_and_after": {"adsorbate Hf (which had bonds to 4 Cl)": [2.39, 2.52], "surface O (which had bonds to 2 Ir)": [-0.81, -1.04], "adsorbate Cl (which had bonds to 1 Hf)": [-0.6, -0.48], "surface Ir (which had 5 O among its neighbours)": [1.64, 1.71]}}, "dipole_of_the_free_adsorbate_debye": 0.01, "work_function_clean_and_covered_eV": [6.08, 6.82], "d_band_centre_of_the_clean_site_from_the_fermi_level_eV": {"Ir": -1.92}, "vibrations": {"about": "Harmonic and unscaled. The slab is fixed but for atoms bonded to the adsorbate (unless 6.5 or more times as heavy as their partner), so some modes are partly the slab's. The zero-point change is with all of it fixed. The adsorbed list has only modes with over 12% of their kinetic energy on the adsorbate, so it may lack the Hf–O stretching against the surface, in which mostly the slab's lighter atom moves. Modes against the surface are rough, and those under 100 cm⁻¹ aren't listed.", "free_per_cm": [398, 396, 396, 383, 103, 103, 103, 103, 103], "adsorbed_per_cm": [365, 327, 317, 299, 198, 180, 174, 158, 152, 151, 135, 124, 112], "change_of_zero_point_energy_on_adsorption_eV": 0.04}, "other_relaxed_structures": [{"binding": "Its Hf is bonded to 3 O of the surface; 2 of its Cl are each bonded to 1 Ir of the surface.", "closest_bonds": ["adsorbate Hf (which had bonds to 4 Cl) to surface O (which had bonds to 2 Ir), 2.19 Å", "adsorbate Hf (which had bonds to 4 Cl) to surface O (which had bonds to 2 Ir), 2.19 Å"], "energy_from_the_same_zero_eV": -3.99}], "structure": {"about": "In Å, from the slab's nearest atom, with z along the outward normal.", "cell_ang": [[11.395, 0.0, 0.0], [-4.374, 10.522, 0.0], [0.0, 0.0, 30.0]], "adsorbate": ["Hf -0.97 1.28 1.32", "Cl -2.25 -0.64 1.96", "Cl -1.07 4.06 1.09", "Cl -0.61 1.82 3.57", "Cl 1.63 2.26 1.09"], "nearest_atoms_of_the_slab": ["O 0.00 0.00 0.00", "O -2.53 1.69 0.00", "Ir 1.76 2.51 -1.22", "Ir -0.88 4.28 -1.22", "Ir -1.32 0.76 -1.32", "O -0.23 2.39 -1.33", "O -2.87 4.17 -1.30", "O 2.42 0.63 -1.30", "O 3.75 2.65 -1.18", "O -1.51 6.17 -1.18", "O 1.11 4.40 -1.19", "O -2.40 -0.85 -1.22", "O 3.53 5.18 -0.05", "O 0.91 6.94 -0.05", "Ir -4.37 -0.98 -1.28", "Ir -1.75 -2.73 -1.28"]}}, "as_the_other_functionals_relaxed_it": {"rev-vdW-DF2": {"lattice_longer_by_percent": 0.6, "bond_from_its_Hf_to_O_ang": 2.1}}, "orbital_levels_from_the_vacuum_eV": {"about": "An empty level within 1.2 eV of the vacuum is left out.", "r²SCAN+rVV10": {"free_adsorbate": {"highest_filled": -8.66, "lowest_empty": -2.77}}}, "notes_on_the_results": {"doubts": ["It counts as whole, but has 2 Hf–Cl bonds stretched by over 18%, and so has gone part of the way to a reaction."]}, "runs_below": "They are those on the slab with its adsorbate, and any that ran out of memory. The references' had like inputs, and are left out with their warnings. The first steps were stopped after six on purpose, which the DFT code can call a failure.", "run_times": ["relaxations with a learned potential, and not DFT (113 atoms): 40 s on one shared H100.", "search for poses with the learned potential PET-MAD-S 1.6.0 and D3 (113 atoms): 1,863 s on 16 vCPUs (AMD EPYC).", "r²SCAN+rVV10 first steps from several poses in the DFT code, 3 runs (113 atoms): 570 to 1,338 s each on 8 vCPUs (AMD EPYC).", "r²SCAN+rVV10 relaxation, 3 runs (113 atoms): 251 to 485 s each on 8 vCPUs (AMD EPYC).", "r²SCAN+rVV10 forces at displaced structures, for vibrations, in the DFT code (113 atoms): 6,907 s on 8 vCPUs (AMD EPYC).", "r²SCAN+rVV10 single point, 3 runs (113 atoms): 253 to 566 s each on 16 vCPUs (AMD EPYC).", "rev-vdW-DF2 relaxation, 2 runs (113 atoms): 280 to 297 s each on 8 vCPUs (AMD EPYC).", "rev-vdW-DF2 single point, 2 runs (113 atoms): 66 to 100 s each on 16 vCPUs (AMD EPYC).", "vdW-DF2 relaxation, 2 runs (113 atoms): 280 to 402 s each on 8 vCPUs (AMD EPYC).", "vdW-DF2 single point, 2 runs (113 atoms): 125 to 140 s each on 16 vCPUs (AMD EPYC)."]}